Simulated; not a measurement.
{"formula": "Tl2SrNpSe4", "space_group": "P2/m", "property": "electric field gradients and quadrupole couplings", "method": {"name": "r²SCAN+rVV10", "program": "dft", "known_error": "In our tests on 74 crystals, none a known magnet or with a U, 83 quadrupole couplings lay typically 10% from the measured ones, but small ones can be far off, and in four salts with nearly degenerate d orbitals Fe's Mössbauer splittings were mostly 1.6 to 3 times too large."}, "notes": ["The gradients are for atoms at rest. Vzz is the tensor's principal value of largest size. A coupling is the size of eQVzz/h, for the isotope's tabulated quadrupole moment Q (Stone, IAEA, INDC(NDS)-0833, 2021). A site's number counts its element's sites in the structure's order.", "Spin–orbit coupling is left out, which can move the gradients at and beside Tl and Np. In our tests it moved some heavy elements' by next to nothing, and Bi's in Bi₂Se₃ by over half.", "We haven't compared a gradient at Tl1 and Tl2 with measurement, so the known error doesn't cover it.", "The gradients are those of the magnetic state, whose order, uneven filling of the orbitals or slight distortion can give a site a gradient or an asymmetry that the structure's symmetry forbids. Where it makes a site's atoms differ, the largest is given. An NQR line leaves out the hyperfine field of that order, which would split it.", "The remaining notes are on the crystal's structure and ground state.", "A partly filled 5f shell has several states in r²SCAN, and a calculation can end in one that is up to 0.1 eV per atom above the lowest, with another gap and another ranking of the magnetic orders.", "The ground state's moments on neptunium are the spins alone, without the orbital moments that spin–orbit coupling brings. The real moments on neptunium, and their order, may be quite different, or they may vanish.", "r²SCAN puts the filled 5f levels of neptunium too high and the empty ones too low, so the real gap may be much wider than r²SCAN's.", "r²SCAN+rVV10 can choose the wrong magnetic order, or give one to a crystal that really has none."], "caution": "The crystal's structure or ground state is in some doubt; see the notes after the results.", "structure": {"cell": {"a": 7.461, "b": 4.293, "c": 7.994, "beta": 107.8}, "sites": [["Tl", "1a", 0, 0, 0], ["Tl", "1e", 0.5, 0.5, 0], ["Sr", "1f", 0, 0.5, 0.5], ["Np", "1g", 0.5, 0, 0.5], ["Se", "2m", 0.265, 0, 0.713], ["Se", "2n", 0.2831, 0.5, 0.291]], "relaxed_in": "r²SCAN+rVV10", "starting_structure": "a calculated one from the Alexandria database"}, "values": {"sites": {"Tl1": {"Vzz_1e21_V_per_m2": -4.15, "asymmetry": 0.01}, "Tl2": {"Vzz_1e21_V_per_m2": -5.36, "asymmetry": 0.34}, "Sr": {"Vzz_1e21_V_per_m2": 2.66, "asymmetry": 0.78, "Vzz_axis": "along c", "isotope": "87Sr", "quadrupole_coupling_size_MHz": 19.6, "highest_NQR_line_MHz": 3.1}, "Np": {"Vzz_1e21_V_per_m2": null}, "Se1": {"Vzz_1e21_V_per_m2": 4.87, "asymmetry": 0.33}, "Se2": {"Vzz_1e21_V_per_m2": -4.26, "asymmetry": 0.55}}}, "ground_state": {"method": "r²SCAN+rVV10", "program": "dft", "energy_above_hull_meV_per_atom": 26, "magnetic_order": "antiferromagnetic"}, "notes_on_the_results": {"notes": ["In 10²¹ V/m², Vzz comes out as +10.4 (asymmetry 0.65) at Np. That isn't given as a value, since the f shell may be partly filled, and this calculation can't be relied on for which of its orbitals are filled.", "The remaining notes are on the crystal's structure and ground state.", "In rougher runs, whose k-points may differ, another magnetic order lies only 0.9 meV per Np above the one that is given, and has a gap in r²SCAN+rVV10 that is about 0.3 eV wider."]}, "run_times": {"this_property": ["r²SCAN+rVV10 single point with electric field gradients (16 atoms, 80 k-points, spin-polarised): 1.8 min on 16 vCPUs (Intel Xeon)."]}}